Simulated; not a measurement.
{"formula": "Mo4AlGeC2", "space_group": "P-6m2", "property": "plasma frequency and Fermi velocity", "method": {"name": "r²SCAN", "program": "The DFT code and BoltzTraP2 26.3.1", "known_error": "In our tests on 28 metals, its plasma frequencies missed the measured ones by 13% in the median and were mostly too high, most of all in the magnets Fe and FeSn, at 1.7 and 2.6 times the measured."}, "notes": ["BoltzTraP2 interpolated the bands from 144 irreducible k-points. The sums over the Fermi surface are at 300 K, without spin–orbit coupling. The plasma frequency is Drude's, unscreened. All electrons are taken to have one mean free path λ, which isn't calculated. Correlations that make electrons heavier are left out."], "structure": {"cell": {"a": 3.073, "c": 12.988}, "sites": [["Mo", "2g", 0, 0, 0.3452], ["Mo", "2h", "1/3", "2/3", 0.1667], ["Al", "1a", 0, 0, 0], ["Ge", "1d", "1/3", "2/3", 0.5], ["C", "2i", "2/3", "1/3", 0.2547]], "relaxed_in": "r²SCAN", "starting_structure": "a calculated one from the Open Quantum Materials Database"}, "values": {"plasma_frequency_eV": 4.68, "rms_fermi_velocity_1e5_m_per_s": 4.55, "resistivity_times_mean_free_path_1e-16_ohm_m2": 11.1, "lowest_plasma_frequency_eV": 1.95, "highest_plasma_frequency_eV": 5.57, "resistivity_times_mean_free_path_along_best_axis_1e-16_ohm_m2": 8.08, "resistivity_times_mean_free_path_along_worst_axis_1e-16_ohm_m2": 45.3}, "ground_state": {"method": "r²SCAN", "program": "dft", "energy_above_hull_meV_per_atom": 96, "magnetic_order": "none"}, "notes_on_the_results": {"notes": ["The plasma frequency is 5.57 eV in the ab plane and 1.95 along c, with a root mean square of 4.68. On their own k-mesh, these sums have 0.54 states per eV and atom at the Fermi level.", "The resistivity times λ is 8.08 × 10⁻¹⁶ Ω m² in the ab plane and 45.3 along c, with a harmonic mean of 11.1."]}, "run_times": {"this_property": ["r²SCAN single point with band energies, 2 runs (8 atoms, 507 k-points): 14 s (bands at 81 k-points) and 21 s (bands at 144 k-points) on 4 vCPUs (AMD EPYC).", "r²SCAN single point with band energies (8 atoms, 507 k-points, bands at 320 k-points): 11 s on 16 vCPUs (AMD EPYC).", "BoltzTraP2, band interpolation and Boltzmann transport, 2 runs (8 atoms, 7 bands): 7 s (81 irreducible k-points) and 7 s (144 irreducible k-points) on 4 vCPUs (AMD EPYC).", "Together these used 6.2 vCPU-minutes."]}}